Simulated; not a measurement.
{"formula": "Rb4AuH3", "space_group": "Pmmm", "property": "spin–orbit splittings at the band edges", "method": {"name": "r²SCAN with spin–orbit coupling", "program": "dft", "known_error": "In our tests on 11 semiconductors with no atom heavier than tellurium, r²SCAN's split-off energies were typically 5% under the measured ones (in Carrier and Wei, arXiv:cond-mat/0403409), while its gaps are usually too narrow, and its spin splittings have had only one test against measurement (Sakano et al., arXiv:1205.3005)."}, "notes": ["The bands, and so the gap, were made self-consistent with spin–orbit coupling, with no atom moved.", "The crystal has an inversion, which with time reversal keeps every level twofold, so no band's spins are split.", "Coordinates of k are in the reciprocal axes of the conventional cell.", "The remaining notes are on the crystal's structure and ground state.", "The gap in r²SCAN+rVV10 is typically 20 to 30% too narrow, by our tests.", "With spin–orbit coupling a gap in r²SCAN+rVV10 is usually too narrow, so it needn't be nearer the real one than the gap without."], "values": {"r²SCAN_gap_without_the_coupling_eV": 2.22, "r²SCAN_gap_with_the_coupling_eV": 2.12, "valence_top_at": "zone-boundary point k = (0.5, 0.5, 0)", "conduction_bottom_at": "zone-boundary point k = (0.5, 0.5, 0)", "valence_spin_splitting_meV": 0, "valence_spin_splitting_coefficient_α_eV_Å": 0, "conduction_spin_splitting_meV": 0, "conduction_spin_splitting_coefficient_α_eV_Å": 0}, "structure": {"cell": {"a": 4.311, "b": 6.395, "c": 8.932}, "sites": [["Rb", "1a", 0, 0, 0], ["Rb", "1c", 0, 0, 0.5], ["Rb", "2t", 0.5, 0.5, 0.284], ["Au", "1e", 0, 0.5, 0], ["H", "1g", 0, 0.5, 0.5], ["H", "2s", 0.5, 0, 0.263]], "relaxed_in": "r²SCAN+rVV10", "starting_structure": "a calculated one from the Alexandria database"}, "ground_state": {"method": "r²SCAN+rVV10", "program": "dft", "energy_above_hull_meV_per_atom": 63, "magnetic_order": "none"}, "notes_on_the_results": {"notes": ["Without the coupling, neither edge is a threefold level that lies clear of the other bands, so no split-off energy is given."]}, "run_times": {"this_property": ["r²SCAN single point, 2 runs (8 atoms): 7 s (36 k-points) and 14 s (144 k-points) on 4 vCPUs (Intel Xeon).", "r²SCAN single point with band energies, 2 runs (8 atoms, 36 k-points): 12 s (bands at 13 k-points) and 13 s (bands at 78 k-points) on 4 vCPUs (Intel Xeon).", "r²SCAN+SOC single point with band energies (8 atoms, 36 k-points, with a search for the band edges over many further k-points): 13 s on 16 vCPUs (Intel Xeon).", "Together these used 6.5 vCPU-minutes."]}}